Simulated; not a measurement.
{"formula": "Ti8Nb2Ir", "space_group": "C2/m", "property": "orbital make-up of the electronic states", "method": {"name": "r²SCAN, with Löwdin's projections of the states", "program": "our DFT code", "known_error": "In our tests on 61 crystals, our DFT code and VASP agreed within 0.05 eV on a centre and 1 point on a share nine times in ten, but another choice of orbitals often changes a share by 10 to 60% of itself, and typically moves a centre by 0.1 eV, or by 0.3 for an early metal's d and 0.7 for a metal's p."}, "notes": ["Our DFT code projects the states on free atoms' orbitals, made orthogonal by Löwdin's method, and our own script averages over energy, so counts and shares are approximate.", "A shell's centre is the mean energy of the middle 80% of its filled states, over all its element's atoms, and its marks are the means around their 10% and 90% points. Its count includes its share of the bonds, so a formally empty shell has one too.", "Energies are from the Fermi level, and states are counted down to −12 eV, or −17 for Ti 3d and Nb 4d. A shell may have gaps between its marks, so its centre is a mean and needn't be a level. Weight in a distant band can pull a mark far out, and the centre too.", "Densities of states are of both spins, and are converged to about 5%, except beside narrow peaks and in dips. Those at the Fermi level are averaged over about 0.1 eV, so beside a steep edge they take in its tail.", "The rest of the states lies in shells that aren't named, such as most elements' outer s, or in no orbital, as between the atoms. Most metals' empty p shells aren't projected on, so their neighbours' counts and shares take in part of that weight.", "These states are calculated without spin–orbit coupling, which would split Ir 5d.", "The remaining notes are on the crystal's structure and ground state.", "r²SCAN can give a metal moments that are too large, or that the real one lacks, and can choose the wrong order."], "structure": {"cell": {"a": 15.331, "b": 4.504, "c": 5.372, "beta": 90.56}, "sites": [["Ti", "4i", 0.0817, 0, 0.5825], ["Ti", "4i", 0.1698, 0, 0.0989], ["Ti", "4i", 0.356, 0, 0.1922], ["Ti", "4i", 0.4563, 0, 0.727], ["Nb", "4i", 0.2684, 0, 0.6461], ["Ir", "2a", 0, 0, 0]], "relaxed_in": "r²SCAN", "starting_structure": "a calculated one from the Alexandria database"}, "values": {"filled_shells": {"Ti 3d": {"electrons_per_atom": 2.9, "centre_eV": -1.39, "lower_mark_eV": -3.4, "upper_mark_eV": -0.3}, "Nb 4d": {"electrons_per_atom": 4.5, "centre_eV": -1.65, "lower_mark_eV": -2.9, "upper_mark_eV": -0.5}, "Ir 5d": {"electrons_per_atom": 7.9, "centre_eV": -3.63, "lower_mark_eV": -4.1, "upper_mark_eV": -2.3}}, "states_at_the_fermi_level_per_eV_per_atom": 1.04, "mean_states_per_eV_per_atom_in_ranges_from_the_fermi_level": {"−1.5 to 0 eV": 1.25, "−0.3 to 0 eV": 1.1, "0 to 0.3 eV": 1.25, "0 to 1.5 eV": 1.12}, "shares_at_the_fermi_level_percent": {"Ti 3d": 72, "Nb 4d": 13, "Ir 5d": 1, "the rest": 14}, "states_at_the_fermi_level_per_eV_per_atom_of_its_element": {"Ti 3d": 1.03, "Nb 4d": 0.74, "Ir 5d": 0.15}}, "ground_state": {"method": "r²SCAN", "program": "our DFT code", "energy_above_hull_meV_per_atom": 22, "magnetic_order": "antiferromagnetic"}, "notes_on_the_results": {"notes": ["Within 1.5 eV of the Fermi level the density of states, per eV and atom and averaged over about 0.1 eV, is highest (1.51) at −0.70 eV. It stays above half of that from −1.78 to +0.97 eV, which reaches beyond those 1.5 eV. Within 1.5 eV of the Fermi level it is lowest (0.75) at +1.00 eV."]}, "run_times": {"this_property": ["Our DFT code, r²SCAN single point with density of states (22 atoms, 256 k-points, 1,350-point k-mesh for the density of states, spin-polarised): 7.9 min on 16 vCPUs (AMD EPYC)."]}}